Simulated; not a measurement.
{"material": "ZrGe₂ on CdZnTe₂(110)", "family": "semiconductors under one contact", "design": {"semiconductor": "CdZnTe2", "face": "(110)", "contact": "ZrGe2"}, "name": "ZrGe₂ on CdZnTe₂(110)", "semiconductor": "CdZnTe2", "semiconductor_face": "(110)", "contact": "ZrGe2", "contact_structure": "C49", "contact_space_group": "Cmcm", "spin": "none, so any magnetic order is left out", "terminating_element": null, "segregated_element": null, "method": "Periodic cells of alternating semiconductor and contact, each with two interfaces and its own orientation of the contact, which takes the strain. The learned potential PET-MAD chose each cell's endings and arrangement. Our DFT code then relaxed all but the semiconductor's middle in r²SCAN (PAW, 480 eV). A barrier joins r²SCAN's Fermi level to the bulk's HSE06 band edges through the electrostatic potential in that middle, with spin–orbit coupling in the valence edge. It and the interface energy are means of the cell's two interfaces. The interface energy is against the bulk semiconductor and the strained contact, whose strain energy is the learned potential's, at the chemical potentials given, which are in the middle of any range that is left free, and against the pure element for any added atoms. That with no reservoir has each cell at the potentials that favour it least, of those that the two crystals allow with the difference between the two mixed elements held as given. A relaxation has settled once its forces are under 0.12 eV/Å and the next step promises under 0.03 eV, or once they are under 0.35 eV/Å and two steps have gained under 0.03 eV.", "check_against_measurements": {"summary": "The calculated electron barriers were compared with 84 published values, for cleanly laid metals and a few silicides on 16 semiconductors, and their difference between two semiconductors under one contact was 0.42 eV off (root mean square), or 0.38 eV without two partly finished cases. Diamond, SiC, GaN and ZnO were then set aside, as their barriers had been 0.6 to 1.2 eV off in separate checks of changing the contact, and on the other eleven it was 0.30 eV off, against 0.58 eV for predicting none, with barriers that were 0.16 eV too low on average, and nearly 0.4 eV on ZnS, ZnTe and CdTe. The difference between two contacts on one III–V crystal was worse than predicting none, and so was that between two nitrides or other such compounds on Si or Ge. On Ge, counting a later comparison, six of the seven contacts that were calculated under 0.35 eV measure 0.49 to 0.60. The ordered alloys, InAs, GaSb, AlSb, AlP, BP, BAs, BeTe, CdSe, the polar faces of CdS, compound contacts on any of these but Si and Ge, hole barriers, interface energies and the effect of changing the face are unchecked.", "properties": {"electron barrier": {"bar": "missed, with an error in a change of 0.42 eV, against a bar of 0.40 and 1.50 for predicting no change, once two partly finished cases are counted", "least_change_taken_as_resolved": "0.45 eV"}}, "failed": {"a barrier's change between two contacts on one III–V crystal": "an error in a change of 0.22 eV, against a bar of 0.40 and 0.17 for predicting no change", "a barrier's change between two nitrides or other such compounds on Si or Ge": "an error in a change of 0.36 eV, against a bar of 0.40 and 0.26 for predicting no change"}}, "notes": ["every interface is clean and at 0 K; the search lets the outer 3 to 4 Å of each crystal mix, which for a reactive metal can take up most or all of the contact, as that may be only 11 Å thick", "the search is short and can miss the lowest arrangement, and the barriers have no image lowering or band bending", "the k-mesh is shifted to leave out the zone's centre, so states at a band's very edge aren't sampled; a negative barrier means that the Fermi level lies in the band, and its size is rough", "VASP supplied the band edges' small steps from the k-mesh to the true extrema, and the spin–orbit shift", "the two mixed elements' chemical potentials differ as the energies of formation of CdTe and ZnTe do, or as nearly as the contact allows", "CdZnTe₂ is an ordered crystal, which stands for the alloy with equal parts", "a parent compound's calculated gap is 0.2 to 0.4 eV too narrow, so this crystal's is probably narrower than the real alloy's"], "caution": "Some of these results are doubtful; see the notes after them.", "electron_barrier_eV": 0.53, "hole_barrier_eV": 0.95, "hse06_band_gap_eV": 1.48, "interface_energy_J_per_m2": 0.52, "interface_energy_with_no_reservoir_J_per_m2": 1.28, "values_are": "means over the cells", "cells_without_a_result": 0, "barrier_standard_error_eV": 0.11, "barrier_standard_error_is": "from the difference between a cell's two interfaces", "chemical_potentials_against_the_elements_eV": {"Cd": -0.56, "Zn": -0.56, "Te": -0.56, "Zr": -0.94, "Ge": -0.47}, "cells": [{"contact_face": "(010)", "contact_strains_percent": [2.2, -3.0], "area_angstrom2": 85.5, "formula": "Cd18Ge47Te39Zn16Zr30", "electron_barrier_eV": 0.72, "hole_barrier_eV": 0.75, "interface_energy_J_per_m2": 0.48, "rough_electron_barriers_at_the_semiconductors_upper_and_lower_faces_from_the_field_in_its_middle_eV": [1.03, 0.42], "depth_of_the_deepest_atom_whose_bonding_differs_from_the_bulks_angstrom": 5.0, "k_mesh": [4, 2, 1], "largest_force_eV_per_angstrom": 0.082, "relaxation_settled": true, "thickest_mixed_layer_angstrom": 0.0, "contact_atoms": 77, "contact_atoms_over_3.6_angstrom_from_the_semiconductors": 59, "structure_from_the_learned_potential": {"lattice_angstrom": [[4.468, 6.376, 0.0], [-8.936, 6.376, 0.0], [-1.082, 1.829, 44.838]], "species": ["Ge", "Ge", "Ge", "Ge", "Ge", "Ge", "Ge", "Ge", "Ge", "Ge", "Ge", "Ge", "Zr", "Zr", "Zr", "Zr", "Zr", "Zr", "Zn", "Te", "Te", "Te", "Te", "Te", "Cd", "Cd", "Te", "Cd", "Zn", "Te", "Zn", "Te", "Zn", "Te", "Te", "Cd", "Te", "Cd", "Te", "Cd", "Zn", "Te", "Zn", "Te", "Zn", "Te", "Te", "Cd", "Te", "Cd", "Te", "Cd", "Zn", "Te", "Zn", "Te", "Zn", "Te", "Te", "Cd", "Te", "Cd", "Te", "Cd", "Zn", "Te", "Zn", "Te", "Zn", "Te", "Te", "Cd", "Te", "Cd", "Te", "Cd", "Zn", "Te", "Te", "Te", "Zn", "Zn", "Cd", "Cd", "Cd", "Te", "Te", "Te", "Te", "Te", "Te", "Ge", "Ge", "Zr", "Zr", "Zr", "Zr", "Zr", "Zr", "Ge", "Ge", "Ge", "Ge", "Ge", "Ge", "Ge", "Ge", "Ge", "Zr", "Zr", "Zr", "Zr", "Zr", "Zr", "Ge", "Ge", "Ge", "Ge", "Ge", "Ge", "Ge", "Ge", "Ge", "Ge", "Ge", "Ge", "Zr", "Zr", "Zr", "Zr", "Zr", "Zr", "Ge", "Ge", "Ge", "Ge", "Ge", "Ge", "Ge", "Ge", "Ge", "Ge", "Ge", "Ge", "Zr", "Zr", "Zr", "Zr", "Zr", "Zr"], "cartesian_positions_angstrom": [[-3.644, 3.641, -15.421], [-6.601, 5.758, -15.435], [-4.366, 8.956, -15.406], [-0.651, 1.503, -15.386], [-4.731, 11.604, -15.378], [-1.773, 9.476, -15.376], [-4.0, 6.308, -15.364], [-1.386, 6.827, -15.346], [1.199, 7.351, -15.346], [1.588, 4.728, -15.33], [-6.964, 8.43, -15.338], [-1.014, 4.19, -15.301], [-2.234, 2.564, -13.279], [-5.147, 4.682, -13.294], [-8.061, 6.737, -13.285], [-5.758, 10.047, -13.241], [-2.9, 7.924, -13.231], [0.115, 5.857, -13.08], [0.472, 3.108, -12.932], [-2.608, 5.217, -11.968], [-5.509, 7.377, -11.911], [2.815, 6.369, -11.909], [-0.298, 8.503, -11.804], [-3.23, 10.544, -11.79], [-1.607, 2.757, -10.294], [-6.531, 9.623, -10.212], [0.187, 4.93, -9.899], [-5.359, 4.05, -9.375], [-4.489, 6.136, -8.008], [-2.339, 7.939, -7.993], [-8.944, 6.841, -7.324], [-6.638, 7.885, -7.904], [-0.188, 6.435, -7.766], [2.152, 7.891, -7.86], [-4.468, 4.912, -5.585], [-2.234, 9.564, -5.585], [-4.468, 11.288, -5.585], [2.234, 3.188, -5.585], [0.0, 4.912, -5.585], [-2.234, 3.188, -5.585], [-4.468, 6.376, -3.351], [-2.234, 7.841, -3.351], [-8.936, 6.376, -3.351], [-6.702, 7.841, -3.351], [0.0, 6.376, -3.351], [2.234, 7.841, -3.351], [-4.468, 4.912, -1.117], [-2.234, 9.564, -1.117], [-4.468, 11.288, -1.117], [2.234, 3.188, -1.117], [0.0, 4.912, -1.117], [-2.234, 3.188, -1.117], [-4.468, 6.376, 1.117], [-2.234, 7.841, 1.117], [-8.936, 6.376, 1.117], [-6.702, 7.841, 1.117], [0.0, 6.376, 1.117], [2.234, 7.841, 1.117], [-4.468, 4.912, 3.351], [-2.234, 9.564, 3.351], [-4.468, 11.288, 3.351], [2.234, 3.188, 3.351], [0.0, 4.912, 3.351], [-2.234, 3.188, 3.351], [-4.468, 6.376, 5.585], [-2.234, 7.841, 5.585], [-8.936, 6.376, 5.585], [-6.702, 7.841, 5.585], [0.0, 6.376, 5.585], [2.234, 7.841, 5.585], [-4.425, 4.933, 7.784], [-2.195, 9.59, 7.798], [-4.477, 11.259, 7.796], [2.194, 3.196, 7.816], [-0.017, 4.944, 7.856], [-2.21, 3.172, 7.836], [-4.393, 6.46, 9.967], [-6.738, 7.773, 9.982], [2.236, 7.789, 10.042], [-2.162, 7.933, 10.074], [-4.5, 12.639, 10.091], [-0.008, 6.332, 10.183], [-2.149, 10.12, 11.847], [-2.246, 3.345, 12.052], [2.103, 3.259, 12.073], [-4.317, 5.217, 12.236], [-4.596, 11.302, 12.372], [-0.039, 5.013, 12.482], [-7.582, 7.675, 14.164], [1.751, 8.104, 14.592], [-1.516, 10.247, 15.142], [-0.718, 5.01, 16.112], [-6.547, 9.252, 16.213], [-0.298, 2.282, 16.457], [-3.332, 4.245, 16.481], [-0.876, 7.728, 16.525], [1.935, 5.579, 16.537], [-6.257, 6.51, 16.541], [-3.916, 9.766, 16.662], [-3.59, 7.034, 16.899], [-4.388, 12.391, 17.11], [1.622, 8.143, 17.538], [-1.987, 5.896, 18.499], [0.853, 3.899, 18.511], [-5.167, 8.177, 18.62], [-0.144, 9.389, 18.66], [-2.734, 11.24, 18.714], [3.157, 7.015, 19.067], [-4.642, 5.573, 19.584], [-2.552, 8.538, 19.59], [-7.674, 7.603, 19.613], [-5.466, 10.759, 19.618], [-1.725, 3.367, 19.63], [0.47, 6.518, 19.631], [-4.318, 12.366, 21.774], [-6.575, 9.186, 21.776], [1.604, 8.139, 21.772], [-0.615, 4.933, 21.784], [-1.363, 10.253, 21.74], [-3.588, 7.052, 21.785], [-3.964, 9.703, 21.782], [-6.185, 6.537, 21.788], [1.987, 5.456, 21.805], [-0.232, 2.29, 21.81], [-1.0, 7.596, 21.785], [-3.228, 4.417, 21.784], [-2.844, 11.31, 23.975], [-5.086, 8.121, 23.994], [3.106, 7.066, 23.974], [0.869, 3.871, 24.006], [0.124, 9.193, 23.976], [-2.108, 5.996, 24.001], [-5.456, 10.783, 24.718], [-7.692, 7.59, 24.748], [0.499, 6.534, 24.722], [-1.741, 3.344, 24.758], [-2.477, 8.654, 24.716], [-4.709, 5.464, 24.755], [-3.966, 9.711, 26.486], [-6.196, 6.527, 26.516], [1.983, 5.468, 26.495], [-0.246, 2.284, 26.52], [-0.99, 7.588, 26.495], [-3.22, 4.405, 26.54], [-6.568, 9.192, 27.248], [-4.342, 12.365, 27.233], [-0.615, 4.95, 27.307], [1.608, 8.118, 27.256], [-3.587, 7.069, 27.276], [-1.369, 10.234, 27.257]]}, "structure_relaxed_in_r2scan": {"lattice_angstrom": [[4.468, 6.376, 0.0], [-8.936, 6.376, 0.0], [-1.096, 1.841, 44.856]], "species": ["Ge", "Ge", "Ge", "Ge", "Ge", "Ge", "Ge", "Ge", "Ge", "Ge", "Ge", "Ge", "Zr", "Zr", "Zr", "Zr", "Zr", "Zr", "Zn", "Te", "Te", "Te", "Te", "Te", "Cd", "Cd", "Te", "Cd", "Zn", "Te", "Zn", "Te", "Zn", "Te", "Te", "Cd", "Te", "Cd", "Te", "Cd", "Zn", "Te", "Zn", "Te", "Zn", "Te", "Te", "Cd", "Te", "Cd", "Te", "Cd", "Zn", "Te", "Zn", "Te", "Zn", "Te", "Te", "Cd", "Te", "Cd", "Te", "Cd", "Zn", "Te", "Zn", "Te", "Zn", "Te", "Te", "Cd", "Te", "Cd", "Te", "Cd", "Zn", "Te", "Te", "Te", "Zn", "Zn", "Cd", "Cd", "Cd", "Te", "Te", "Te", "Te", "Te", "Te", "Ge", "Ge", "Zr", "Zr", "Zr", "Zr", "Zr", "Zr", "Ge", "Ge", "Ge", "Ge", "Ge", "Ge", "Ge", "Ge", "Ge", "Zr", "Zr", "Zr", "Zr", "Zr", "Zr", "Ge", "Ge", "Ge", "Ge", "Ge", "Ge", "Ge", "Ge", "Ge", "Ge", "Ge", "Ge", "Zr", "Zr", "Zr", "Zr", "Zr", "Zr", "Ge", "Ge", "Ge", "Ge", "Ge", "Ge", "Ge", "Ge", "Ge", "Ge", "Ge", "Ge", "Zr", "Zr", "Zr", "Zr", "Zr", "Zr"], "cartesian_positions_angstrom": [[-3.61, 3.625, -15.418], [-6.591, 5.749, -15.432], [-4.363, 8.927, -15.411], [-0.644, 1.498, -15.397], [-4.736, 11.588, -15.386], [-1.758, 9.456, -15.387], [-3.992, 6.288, -15.382], [-1.383, 6.807, -15.374], [1.222, 7.341, -15.363], [1.586, 4.702, -15.355], [-6.974, 8.407, -15.346], [-0.987, 4.164, -15.325], [-2.186, 2.538, -13.265], [-5.12, 4.666, -13.293], [-8.084, 6.736, -13.276], [-5.796, 10.003, -13.248], [-2.886, 7.892, -13.234], [0.146, 5.834, -13.13], [0.456, 3.116, -12.468], [-2.568, 5.202, -11.992], [-5.513, 7.32, -11.93], [2.815, 6.281, -11.92], [-0.266, 8.484, -11.817], [-3.226, 10.513, -11.834], [-1.526, 2.758, -10.287], [-6.517, 9.679, -10.234], [0.2, 5.021, -9.897], [-5.255, 4.119, -9.419], [-4.477, 6.192, -7.954], [-2.363, 7.973, -8.029], [-8.949, 6.852, -7.315], [-6.65, 7.895, -7.916], [-0.241, 6.468, -7.728], [2.152, 7.901, -7.863], [-4.468, 4.912, -5.585], [-2.234, 9.564, -5.585], [-4.468, 11.288, -5.585], [2.234, 3.188, -5.585], [0.0, 4.912, -5.585], [-2.234, 3.188, -5.585], [-4.468, 6.376, -3.351], [-2.234, 7.841, -3.351], [-8.936, 6.376, -3.351], [-6.702, 7.841, -3.351], [0.0, 6.376, -3.351], [2.234, 7.841, -3.351], [-4.468, 4.912, -1.117], [-2.234, 9.564, -1.117], [-4.468, 11.288, -1.117], [2.234, 3.188, -1.117], [0.0, 4.912, -1.117], [-2.234, 3.188, -1.117], [-4.468, 6.376, 1.117], [-2.234, 7.841, 1.117], [-8.936, 6.376, 1.117], [-6.702, 7.841, 1.117], [0.0, 6.376, 1.117], [2.234, 7.841, 1.117], [-4.468, 4.912, 3.351], [-2.234, 9.564, 3.351], [-4.468, 11.288, 3.351], [2.234, 3.188, 3.351], [0.0, 4.912, 3.351], [-2.234, 3.188, 3.351], [-4.468, 6.376, 5.585], [-2.234, 7.841, 5.585], [-8.936, 6.376, 5.585], [-6.702, 7.841, 5.585], [0.0, 6.376, 5.585], [2.234, 7.841, 5.585], [-4.422, 4.932, 7.785], [-2.198, 9.597, 7.797], [-4.476, 11.262, 7.792], [2.201, 3.197, 7.812], [-0.012, 4.937, 7.841], [-2.212, 3.168, 7.838], [-4.385, 6.462, 9.967], [-6.728, 7.772, 9.968], [2.248, 7.782, 10.048], [-2.156, 7.934, 10.065], [-4.482, 12.633, 10.096], [-0.005, 6.331, 10.155], [-2.138, 10.072, 11.878], [-2.236, 3.406, 11.976], [2.115, 3.26, 12.046], [-4.328, 5.217, 12.243], [-4.579, 11.278, 12.362], [-0.021, 5.023, 12.444], [-7.597, 7.687, 14.129], [1.696, 8.083, 14.635], [-1.553, 10.241, 15.183], [-0.739, 5.006, 16.078], [-6.569, 9.224, 16.14], [-0.277, 2.309, 16.457], [-3.342, 4.302, 16.493], [-0.947, 7.706, 16.533], [1.898, 5.518, 16.503], [-6.269, 6.546, 16.538], [-3.952, 9.735, 16.656], [-3.619, 7.043, 17.044], [-4.41, 12.372, 17.167], [1.629, 8.146, 17.492], [-1.972, 5.888, 18.542], [0.85, 3.912, 18.58], [-5.174, 8.18, 18.683], [-0.114, 9.357, 18.658], [-2.718, 11.222, 18.675], [3.14, 7.031, 19.048], [-4.645, 5.558, 19.612], [-2.545, 8.546, 19.612], [-7.686, 7.582, 19.63], [-5.454, 10.777, 19.621], [-1.725, 3.343, 19.641], [0.489, 6.535, 19.646], [-4.326, 12.37, 21.798], [-6.574, 9.188, 21.79], [1.609, 8.132, 21.787], [-0.62, 4.936, 21.793], [-1.362, 10.248, 21.782], [-3.589, 7.053, 21.8], [-3.963, 9.712, 21.798], [-6.195, 6.528, 21.805], [1.986, 5.45, 21.817], [-0.224, 2.29, 21.823], [-1.001, 7.597, 21.802], [-3.231, 4.411, 21.801], [-2.847, 11.308, 24.007], [-5.085, 8.123, 24.012], [3.108, 7.06, 24.007], [0.875, 3.869, 24.024], [0.128, 9.189, 24.008], [-2.105, 5.996, 24.022], [-5.456, 10.781, 24.745], [-7.69, 7.59, 24.752], [0.503, 6.53, 24.739], [-1.736, 3.339, 24.752], [-2.476, 8.651, 24.739], [-4.709, 5.465, 24.752], [-3.966, 9.711, 26.504], [-6.196, 6.527, 26.515], [1.985, 5.468, 26.514], [-0.246, 2.282, 26.517], [-0.988, 7.587, 26.511], [-3.218, 4.407, 26.525], [-6.57, 9.187, 27.251], [-4.341, 12.37, 27.241], [-0.617, 4.943, 27.292], [1.612, 8.124, 27.252], [-3.586, 7.062, 27.268], [-1.361, 10.237, 27.255]]}}, {"contact_face": "(010)", "contact_strains_percent": [3.2, -4.0], "area_angstrom2": 85.5, "formula": "Cd20Ge57Te42Zn19Zr36", "electron_barrier_eV": 0.49, "hole_barrier_eV": 0.99, "interface_energy_J_per_m2": 0.5, "k_mesh": [4, 2, 1], "largest_force_eV_per_angstrom": 0.105, "relaxation_settled": true, "thickest_mixed_layer_angstrom": 0.0, "contact_atoms": 93, "contact_atoms_over_3.6_angstrom_from_the_semiconductors": 75, "structure_from_the_learned_potential": {"lattice_angstrom": [[4.468, 6.376, 0.0], [-8.936, 6.376, 0.0], [0.49, -0.151, 51.339]], "species": ["Zr", "Zr", "Zr", "Zr", "Zr", "Zr", "Ge", "Ge", "Ge", "Ge", "Ge", "Ge", "Ge", "Ge", "Ge", "Ge", "Zr", "Zr", "Zr", "Zr", "Zr", "Zr", "Ge", "Te", "Cd", "Cd", "Te", "Te", "Te", "Te", "Te", "Zn", "Zn", "Zn", "Cd", "Cd", "Te", "Te", "Te", "Cd", "Zn", "Te", "Zn", "Te", "Zn", "Te", "Te", "Cd", "Te", "Cd", "Te", "Cd", "Zn", "Te", "Zn", "Te", "Zn", "Te", "Te", "Cd", "Te", "Cd", "Te", "Cd", "Zn", "Te", "Zn", "Te", "Zn", "Te", "Te", "Cd", "Te", "Cd", "Te", "Cd", "Zn", "Te", "Zn", "Te", "Zn", "Te", "Te", "Cd", "Te", "Cd", "Te", "Cd", "Zn", "Te", "Te", "Te", "Zn", "Zn", "Cd", "Te", "Cd", "Cd", "Te", "Te", "Te", "Zn", "Te", "Te", "Zr", "Zr", "Zr", "Zr", "Zr", "Zr", "Ge", "Ge", "Ge", "Ge", "Ge", "Ge", "Ge", "Ge", "Ge", "Ge", "Zr", "Zr", "Zr", "Zr", "Zr", "Zr", "Ge", "Ge", "Ge", "Ge", "Ge", "Ge", "Ge", "Ge", "Ge", "Ge", "Ge", "Ge", "Zr", "Zr", "Zr", "Zr", "Zr", "Zr", "Ge", "Ge", "Ge", "Ge", "Ge", "Ge", "Ge", "Ge", "Ge", "Ge", "Ge", "Ge", "Zr", "Zr", "Zr", "Zr", "Zr", "Zr", "Ge", "Ge", "Ge", "Ge", "Ge", "Ge", "Ge", "Ge", "Ge", "Ge", "Ge", "Ge"], "cartesian_positions_angstrom": [[1.946, 5.07, -20.137], [-3.247, 4.002, -20.133], [-1.103, 7.258, -20.133], [-6.26, 6.144, -20.125], [-3.976, 9.305, -20.123], [-0.346, 1.924, -20.105], [-6.632, 8.79, -19.322], [-4.378, 11.984, -19.304], [-0.633, 4.671, -19.211], [-3.68, 6.588, -19.175], [-1.358, 9.951, -19.162], [1.459, 7.647, -19.16], [-1.844, 3.005, -17.673], [-2.511, 8.272, -17.538], [-5.526, 10.319, -17.499], [-7.718, 7.231, -17.448], [-5.114, 7.641, -17.104], [3.075, 6.612, -17.066], [0.054, 8.899, -17.016], [0.754, 3.558, -17.038], [-2.884, 10.961, -17.006], [-2.126, 5.625, -16.955], [0.47, 6.269, -16.598], [-4.749, 5.112, -15.521], [-1.603, 2.1, -14.805], [-6.398, 9.355, -14.635], [-4.589, 11.626, -14.583], [-0.462, 4.758, -14.423], [-2.251, 7.974, -12.616], [-6.685, 7.893, -12.235], [2.146, 7.771, -12.189], [-8.935, 6.404, -12.185], [-0.164, 6.428, -12.163], [-4.357, 6.728, -11.824], [-2.231, 9.466, -10.216], [-2.243, 3.187, -10.01], [-0.041, 4.91, -10.01], [-4.414, 11.273, -10.028], [-4.489, 4.886, -10.003], [-6.692, 9.642, -10.001], [-4.467, 6.392, -7.781], [-2.248, 7.873, -7.866], [-8.924, 6.376, -7.8], [-6.703, 7.853, -7.825], [-0.032, 6.392, -7.787], [2.225, 7.82, -7.806], [-4.468, 4.912, -5.585], [-2.234, 9.564, -5.585], [-4.468, 11.288, -5.585], [2.234, 3.188, -5.585], [0.0, 4.912, -5.585], [-2.234, 3.188, -5.585], [-4.468, 6.376, -3.351], [-2.234, 7.841, -3.351], [-8.936, 6.376, -3.351], [-6.702, 7.841, -3.351], [0.0, 6.376, -3.351], [2.234, 7.841, -3.351], [-4.468, 4.912, -1.117], [-2.234, 9.564, -1.117], [-4.468, 11.288, -1.117], [2.234, 3.188, -1.117], [0.0, 4.912, -1.117], [-2.234, 3.188, -1.117], [-4.468, 6.376, 1.117], [-2.234, 7.841, 1.117], [-8.936, 6.376, 1.117], [-6.702, 7.841, 1.117], [0.0, 6.376, 1.117], [2.234, 7.841, 1.117], [-4.468, 4.912, 3.351], [-2.234, 9.564, 3.351], [-4.468, 11.288, 3.351], [2.234, 3.188, 3.351], [0.0, 4.912, 3.351], [-2.234, 3.188, 3.351], [-4.468, 6.376, 5.585], [-2.234, 7.841, 5.585], [-8.936, 6.376, 5.585], [-6.702, 7.841, 5.585], [0.0, 6.376, 5.585], [2.234, 7.841, 5.585], [-4.462, 4.961, 7.904], [-2.205, 9.611, 7.755], [-4.475, 11.299, 7.776], [2.241, 3.19, 7.798], [-0.0, 4.887, 7.815], [-2.264, 3.189, 7.818], [-0.038, 0.107, 9.907], [-2.198, 7.809, 9.926], [-6.682, 7.821, 10.038], [2.16, 7.866, 10.101], [-0.018, 6.269, 10.096], [-4.427, 6.374, 10.239], [-1.982, 9.766, 11.905], [-4.425, 11.241, 11.968], [2.104, 3.31, 12.072], [-2.312, 3.333, 12.218], [-0.052, 4.977, 12.408], [-4.475, 5.158, 12.673], [-2.213, 7.836, 13.922], [-8.587, 6.48, 13.951], [2.084, 7.678, 14.662], [-6.149, 8.72, 14.763], [-5.784, 6.031, 16.072], [2.402, 4.953, 16.119], [0.205, 1.788, 16.118], [-0.495, 7.085, 16.127], [-3.551, 9.185, 16.153], [-2.74, 3.81, 16.21], [-0.891, 9.754, 16.489], [-3.941, 11.864, 16.474], [-3.188, 6.49, 16.563], [-0.149, 4.415, 16.678], [-7.201, 7.116, 18.2], [-5.095, 10.192, 18.232], [1.02, 6.077, 18.268], [-1.343, 2.716, 18.281], [-2.04, 8.121, 18.344], [-4.298, 4.926, 18.371], [3.604, 6.495, 19.176], [-4.651, 7.587, 19.175], [-2.46, 10.803, 19.177], [0.549, 8.653, 19.186], [1.276, 3.357, 19.185], [-1.633, 5.439, 19.189], [-0.544, 7.056, 21.334], [2.431, 4.931, 21.33], [-3.54, 9.182, 21.328], [-2.783, 3.86, 21.334], [0.198, 1.738, 21.335], [-5.771, 6.002, 21.33], [-3.155, 6.526, 21.374], [-0.175, 4.4, 21.389], [-6.14, 8.654, 21.371], [-0.936, 9.719, 21.378], [2.064, 7.584, 21.368], [-3.9, 11.839, 21.39], [-2.045, 8.12, 23.551], [0.939, 5.993, 23.559], [-5.023, 10.245, 23.559], [-4.279, 4.932, 23.551], [-1.296, 2.802, 23.558], [-7.256, 7.058, 23.564], [-1.673, 5.46, 24.326], [1.308, 3.336, 24.34], [-4.651, 7.587, 24.329], [0.562, 8.65, 24.322], [3.54, 6.523, 24.341], [-2.417, 10.775, 24.332], [-0.559, 7.057, 26.051], [2.42, 4.93, 26.072], [-3.54, 9.183, 26.058], [-2.793, 3.868, 26.054], [0.185, 1.743, 26.068], [-5.773, 5.995, 26.062], [-0.189, 4.401, 26.839], [-6.144, 8.649, 26.845], [-3.167, 6.524, 26.83], [2.044, 7.587, 26.837], [-3.909, 11.839, 26.846], [-0.931, 9.714, 26.829], [0.927, 6.003, 29.024], [-5.015, 10.237, 29.017], [-2.047, 8.121, 28.996], [-1.304, 2.8, 29.014], [-7.263, 7.062, 29.02], [-4.274, 4.929, 29.018], [-1.673, 5.465, 29.054], [1.3, 3.345, 29.065], [-4.646, 7.58, 29.061], [0.558, 8.656, 29.055], [3.534, 6.527, 29.067], [-2.407, 10.777, 29.058]]}, "structure_relaxed_in_r2scan": {"lattice_angstrom": [[4.468, 6.376, 0.0], [-8.936, 6.376, 0.0], [0.501, -0.15, 51.349]], "species": ["Zr", "Zr", "Zr", "Zr", "Zr", "Zr", "Ge", "Ge", "Ge", "Ge", "Ge", "Ge", "Ge", "Ge", "Ge", "Ge", "Zr", "Zr", "Zr", "Zr", "Zr", "Zr", "Ge", "Te", "Cd", "Cd", "Te", "Te", "Te", "Te", "Te", "Zn", "Zn", "Zn", "Cd", "Cd", "Te", "Te", "Te", "Cd", "Zn", "Te", "Zn", "Te", "Zn", "Te", "Te", "Cd", "Te", "Cd", "Te", "Cd", "Zn", "Te", "Zn", "Te", "Zn", "Te", "Te", "Cd", "Te", "Cd", "Te", "Cd", "Zn", "Te", "Zn", "Te", "Zn", "Te", "Te", "Cd", "Te", "Cd", "Te", "Cd", "Zn", "Te", "Zn", "Te", "Zn", "Te", "Te", "Cd", "Te", "Cd", "Te", "Cd", "Zn", "Te", "Te", "Te", "Zn", "Zn", "Cd", "Te", "Cd", "Cd", "Te", "Te", "Te", "Zn", "Te", "Te", "Zr", "Zr", "Zr", "Zr", "Zr", "Zr", "Ge", "Ge", "Ge", "Ge", "Ge", "Ge", "Ge", "Ge", "Ge", "Ge", "Zr", "Zr", "Zr", "Zr", "Zr", "Zr", "Ge", "Ge", "Ge", "Ge", "Ge", "Ge", "Ge", "Ge", "Ge", "Ge", "Ge", "Ge", "Zr", "Zr", "Zr", "Zr", "Zr", "Zr", "Ge", "Ge", "Ge", "Ge", "Ge", "Ge", "Ge", "Ge", "Ge", "Ge", "Ge", "Ge", "Zr", "Zr", "Zr", "Zr", "Zr", "Zr", "Ge", "Ge", "Ge", "Ge", "Ge", "Ge", "Ge", "Ge", "Ge", "Ge", "Ge", "Ge"], "cartesian_positions_angstrom": [[1.94, 5.068, -20.105], [-3.272, 3.995, -20.132], [-1.108, 7.255, -20.109], [-6.273, 6.156, -20.11], [-4.004, 9.31, -20.093], [-0.338, 1.909, -20.08], [-6.638, 8.803, -19.31], [-4.387, 11.976, -19.334], [-0.646, 4.655, -19.236], [-3.711, 6.568, -19.185], [-1.36, 9.976, -19.182], [1.444, 7.634, -19.164], [-1.876, 3.006, -17.708], [-2.51, 8.26, -17.622], [-5.559, 10.325, -17.472], [-7.684, 7.212, -17.477], [-5.093, 7.632, -17.078], [3.095, 6.634, -17.079], [0.023, 8.924, -17.029], [0.718, 3.53, -17.004], [-2.902, 10.934, -17.007], [-2.128, 5.638, -16.975], [0.48, 6.267, -16.585], [-4.759, 5.094, -15.513], [-1.361, 2.054, -14.802], [-6.451, 9.377, -14.648], [-4.565, 11.603, -14.574], [-0.528, 4.81, -14.388], [-2.253, 7.987, -12.605], [-6.685, 7.87, -12.248], [2.146, 7.778, -12.218], [-8.952, 6.384, -12.185], [-0.168, 6.429, -12.17], [-4.353, 6.739, -11.809], [-2.239, 9.47, -10.225], [-2.232, 3.18, -10.043], [-0.03, 4.911, -10.003], [-4.422, 11.269, -10.009], [-4.484, 4.88, -9.995], [-6.697, 9.624, -10.036], [-4.465, 6.394, -7.79], [-2.238, 7.874, -7.861], [-8.924, 6.382, -7.803], [-6.701, 7.859, -7.82], [-0.024, 6.392, -7.792], [2.231, 7.83, -7.809], [-4.468, 4.912, -5.585], [-2.234, 9.564, -5.585], [-4.468, 11.288, -5.585], [2.234, 3.188, -5.585], [0.0, 4.912, -5.585], [-2.234, 3.188, -5.585], [-4.468, 6.376, -3.351], [-2.234, 7.841, -3.351], [-8.936, 6.376, -3.351], [-6.702, 7.841, -3.351], [0.0, 6.376, -3.351], [2.234, 7.841, -3.351], [-4.468, 4.912, -1.117], [-2.234, 9.564, -1.117], [-4.468, 11.288, -1.117], [2.234, 3.188, -1.117], [0.0, 4.912, -1.117], [-2.234, 3.188, -1.117], [-4.468, 6.376, 1.117], [-2.234, 7.841, 1.117], [-8.936, 6.376, 1.117], [-6.702, 7.841, 1.117], [0.0, 6.376, 1.117], [2.234, 7.841, 1.117], [-4.468, 4.912, 3.351], [-2.234, 9.564, 3.351], [-4.468, 11.288, 3.351], [2.234, 3.188, 3.351], [0.0, 4.912, 3.351], [-2.234, 3.188, 3.351], [-4.468, 6.376, 5.585], [-2.234, 7.841, 5.585], [-8.936, 6.376, 5.585], [-6.702, 7.841, 5.585], [0.0, 6.376, 5.585], [2.234, 7.841, 5.585], [-4.459, 4.958, 7.883], [-2.206, 9.611, 7.764], [-4.475, 11.298, 7.768], [2.24, 3.187, 7.81], [-0.002, 4.885, 7.807], [-2.267, 3.19, 7.824], [-0.04, 0.106, 9.915], [-2.194, 7.818, 9.928], [-6.673, 7.804, 10.022], [2.157, 7.861, 10.083], [-0.024, 6.26, 10.1], [-4.408, 6.362, 10.231], [-1.983, 9.785, 11.919], [-4.431, 11.235, 11.958], [2.122, 3.291, 12.061], [-2.304, 3.317, 12.216], [-0.042, 4.954, 12.401], [-4.454, 5.152, 12.649], [-2.218, 7.856, 13.911], [-8.486, 6.39, 14.013], [2.092, 7.677, 14.667], [-6.112, 8.753, 14.75], [-5.822, 6.015, 16.076], [2.408, 4.948, 16.108], [0.234, 1.798, 16.066], [-0.528, 7.076, 16.108], [-3.537, 9.227, 16.134], [-2.724, 3.844, 16.19], [-0.868, 9.735, 16.485], [-3.964, 11.871, 16.699], [-3.223, 6.52, 16.581], [-0.141, 4.417, 16.715], [-7.179, 7.178, 18.208], [-5.134, 10.158, 18.246], [1.017, 6.093, 18.271], [-1.356, 2.695, 18.252], [-2.048, 8.129, 18.386], [-4.297, 4.924, 18.384], [3.58, 6.501, 19.165], [-4.651, 7.584, 19.168], [-2.448, 10.798, 19.137], [0.556, 8.662, 19.17], [1.251, 3.366, 19.172], [-1.648, 5.454, 19.142], [-0.558, 7.055, 21.337], [2.417, 4.935, 21.344], [-3.538, 9.191, 21.33], [-2.785, 3.875, 21.34], [0.187, 1.748, 21.346], [-5.778, 5.999, 21.34], [-3.165, 6.529, 21.376], [-0.186, 4.4, 21.384], [-6.148, 8.658, 21.375], [-0.94, 9.719, 21.373], [2.052, 7.589, 21.376], [-3.914, 11.845, 21.376], [-2.048, 8.122, 23.552], [0.931, 5.997, 23.561], [-5.027, 10.248, 23.559], [-4.283, 4.935, 23.552], [-1.306, 2.81, 23.564], [-7.26, 7.057, 23.561], [-1.677, 5.467, 24.336], [1.302, 3.339, 24.335], [-4.653, 7.59, 24.332], [0.556, 8.655, 24.335], [3.537, 6.528, 24.334], [-2.42, 10.776, 24.333], [-0.558, 7.059, 26.074], [2.423, 4.931, 26.072], [-3.538, 9.185, 26.075], [-2.79, 3.869, 26.076], [0.187, 1.745, 26.076], [-5.772, 5.996, 26.071], [-0.183, 4.404, 26.855], [-6.142, 8.652, 26.853], [-3.166, 6.528, 26.848], [2.048, 7.585, 26.851], [-3.91, 11.84, 26.857], [-0.93, 9.716, 26.845], [0.925, 6.006, 29.04], [-5.028, 10.244, 29.035], [-2.042, 8.117, 29.029], [-1.306, 2.806, 29.031], [-7.258, 7.06, 29.034], [-4.278, 4.933, 29.032], [-1.677, 5.464, 29.062], [1.298, 3.332, 29.075], [-4.647, 7.596, 29.074], [0.557, 8.652, 29.068], [3.536, 6.534, 29.075], [-2.419, 10.769, 29.066]]}}, {"contact_face": "(110)", "contact_strains_percent": [-0.8, -3.1], "area_angstrom2": 85.5, "formula": "Cd19Ge38Te41Zn18Zr24", "electron_barrier_eV": 0.38, "hole_barrier_eV": 1.09, "interface_energy_J_per_m2": 0.57, "rough_electron_barriers_at_the_semiconductors_upper_and_lower_faces_from_the_field_in_its_middle_eV": [0.3, 0.47], "k_mesh": [4, 2, 1], "largest_force_eV_per_angstrom": 0.05, "relaxation_settled": true, "thickest_mixed_layer_angstrom": 0.0, "contact_atoms": 62, "contact_atoms_over_3.6_angstrom_from_the_semiconductors": 43, "structure_from_the_learned_potential": {"lattice_angstrom": [[4.468, 6.376, 0.0], [-8.936, 6.376, 0.0], [1.344, 3.97, 43.557]], "species": ["Ge", "Ge", "Ge", "Ge", "Ge", "Ge", "Ge", "Ge", "Ge", "Ge", "Ge", "Ge", "Zr", "Zr", "Zr", "Zr", "Zr", "Zr", "Te", "Cd", "Te", "Te", "Cd", "Te", "Te", "Te", "Zn", "Zn", "Te", "Zn", "Cd", "Te", "Cd", "Te", "Te", "Cd", "Zn", "Te", "Zn", "Te", "Zn", "Te", "Te", "Cd", "Te", "Cd", "Te", "Cd", "Zn", "Te", "Zn", "Te", "Zn", "Te", "Te", "Cd", "Te", "Cd", "Te", "Cd", "Zn", "Te", "Zn", "Te", "Zn", "Te", "Te", "Cd", "Te", "Cd", "Te", "Cd", "Zn", "Te", "Zn", "Te", "Zn", "Te", "Te", "Cd", "Te", "Cd", "Te", "Cd", "Zn", "Zn", "Zn", "Te", "Te", "Te", "Te", "Cd", "Cd", "Te", "Te", "Te", "Ge", "Ge", "Zr", "Zr", "Zr", "Zr", "Zr", "Zr", "Ge", "Ge", "Ge", "Ge", "Ge", "Ge", "Ge", "Ge", "Ge", "Ge", "Ge", "Ge", "Zr", "Zr", "Zr", "Zr", "Zr", "Zr", "Ge", "Ge", "Ge", "Ge", "Ge", "Ge", "Ge", "Ge", "Ge", "Ge", "Ge", "Ge", "Zr", "Zr", "Zr", "Zr", "Zr", "Zr"], "cartesian_positions_angstrom": [[-5.07, 9.311, -19.615], [-2.165, 7.234, -19.57], [0.882, 5.063, -19.52], [0.718, 1.684, -18.98], [-5.247, 5.898, -18.969], [-2.272, 3.801, -18.955], [-1.747, 1.353, -18.526], [-7.752, 5.566, -18.493], [-4.773, 3.428, -18.392], [-0.436, 6.524, -17.754], [2.699, 4.319, -17.737], [-3.358, 8.655, -17.697], [-6.064, 7.918, -17.374], [-3.085, 5.795, -17.298], [-0.086, 3.678, -17.258], [4.037, 6.455, -16.551], [1.188, 8.572, -16.523], [-1.943, 10.866, -16.481], [1.362, 5.861, -15.454], [-1.575, 8.085, -15.249], [-4.869, 6.474, -15.063], [-1.941, 4.243, -15.045], [1.307, 2.255, -14.83], [-3.998, 11.113, -14.403], [2.278, 7.777, -12.448], [-2.128, 7.841, -12.387], [-4.539, 6.706, -12.233], [-4.444, 12.678, -12.194], [-6.854, 8.022, -12.173], [0.096, 6.626, -11.718], [-2.28, 3.092, -10.206], [-4.443, 4.964, -10.184], [-2.182, 9.593, -10.117], [-4.434, 11.265, -9.977], [-0.067, 4.844, -9.877], [2.238, 3.274, -9.885], [-4.441, 6.344, -7.848], [-2.243, 7.876, -7.862], [-8.952, 6.396, -7.782], [-6.686, 7.802, -7.788], [-0.019, 6.428, -7.734], [2.216, 7.866, -7.852], [-4.468, 4.912, -5.585], [-2.234, 9.564, -5.585], [-4.468, 11.288, -5.585], [2.234, 3.188, -5.585], [0.0, 4.912, -5.585], [-2.234, 3.188, -5.585], [-4.468, 6.376, -3.351], [-2.234, 7.841, -3.351], [-8.936, 6.376, -3.351], [-6.702, 7.841, -3.351], [0.0, 6.376, -3.351], [2.234, 7.841, -3.351], [-4.468, 4.912, -1.117], [-2.234, 9.564, -1.117], [-4.468, 11.288, -1.117], [2.234, 3.188, -1.117], [0.0, 4.912, -1.117], [-2.234, 3.188, -1.117], [-4.468, 6.376, 1.117], [-2.234, 7.841, 1.117], [-8.936, 6.376, 1.117], [-6.702, 7.841, 1.117], [0.0, 6.376, 1.117], [2.234, 7.841, 1.117], [-4.468, 4.912, 3.351], [-2.234, 9.564, 3.351], [-4.468, 11.288, 3.351], [2.234, 3.188, 3.351], [0.0, 4.912, 3.351], [-2.234, 3.188, 3.351], [-4.468, 6.376, 5.585], [-2.234, 7.841, 5.585], [-8.936, 6.376, 5.585], [-6.702, 7.841, 5.585], [0.0, 6.376, 5.585], [2.234, 7.841, 5.585], [-4.394, 4.792, 7.725], [-2.267, 9.663, 7.737], [-4.514, 11.325, 7.818], [2.226, 3.137, 7.852], [-0.018, 4.825, 7.752], [-2.178, 2.998, 8.0], [-4.502, 6.732, 9.412], [0.07, 0.431, 9.663], [0.014, 6.277, 9.937], [-6.611, 7.971, 10.201], [-2.212, 7.863, 9.974], [2.191, 7.782, 10.415], [-0.367, 4.662, 12.07], [-2.033, 6.916, 12.593], [-2.157, 2.545, 13.243], [-4.561, 5.567, 13.56], [-7.742, 7.802, 13.683], [-3.675, 10.209, 13.947], [2.35, 6.183, 14.517], [-0.452, 8.207, 14.485], [-0.317, 5.369, 14.94], [-6.287, 9.741, 15.144], [-3.313, 7.575, 15.214], [-6.576, 6.073, 15.784], [-3.582, 3.919, 15.839], [-0.656, 1.821, 15.909], [1.11, 7.446, 16.371], [-1.783, 9.638, 16.297], [-4.835, 11.831, 16.364], [1.006, 4.191, 17.081], [-1.895, 6.292, 17.052], [-4.973, 8.423, 17.106], [-4.409, 5.958, 17.516], [-7.424, 8.075, 17.552], [-1.454, 3.844, 17.555], [2.922, 6.838, 18.274], [-0.09, 8.995, 18.227], [-3.044, 11.099, 18.2], [-5.766, 10.443, 18.804], [0.198, 6.182, 18.83], [-2.77, 8.302, 18.769], [-0.102, 2.575, 19.611], [-3.083, 4.702, 19.596], [-6.051, 6.814, 19.588], [-4.293, 12.527, 20.143], [1.659, 8.286, 20.161], [-1.301, 10.391, 20.143], [1.546, 4.918, 20.86], [-1.429, 7.056, 20.847], [-4.391, 9.182, 20.829], [-6.861, 8.846, 21.286], [-0.933, 4.598, 21.304], [-3.89, 6.726, 21.293], [3.439, 7.61, 22.022], [0.46, 9.744, 22.034], [-2.51, 11.86, 22.007], [-5.218, 11.19, 22.539], [0.728, 6.948, 22.552], [-2.247, 9.067, 22.544], [0.425, 3.322, 23.32], [-2.566, 5.455, 23.363], [-5.508, 7.584, 23.336]]}, "structure_relaxed_in_r2scan": {"lattice_angstrom": [[4.468, 6.376, 0.0], [-8.936, 6.376, 0.0], [1.33, 3.92, 43.579]], "species": ["Ge", "Ge", "Ge", "Ge", "Ge", "Ge", "Ge", "Ge", "Ge", "Ge", "Ge", "Ge", "Zr", "Zr", "Zr", "Zr", "Zr", "Zr", "Te", "Cd", "Te", "Te", "Cd", "Te", "Te", "Te", "Zn", "Zn", "Te", "Zn", "Cd", "Te", "Cd", "Te", "Te", "Cd", "Zn", "Te", "Zn", "Te", "Zn", "Te", "Te", "Cd", "Te", "Cd", "Te", "Cd", "Zn", "Te", "Zn", "Te", "Zn", "Te", "Te", "Cd", "Te", "Cd", "Te", "Cd", "Zn", "Te", "Zn", "Te", "Zn", "Te", "Te", "Cd", "Te", "Cd", "Te", "Cd", "Zn", "Te", "Zn", "Te", "Zn", "Te", "Te", "Cd", "Te", "Cd", "Te", "Cd", "Zn", "Zn", "Zn", "Te", "Te", "Te", "Te", "Cd", "Cd", "Te", "Te", "Te", "Ge", "Ge", "Zr", "Zr", "Zr", "Zr", "Zr", "Zr", "Ge", "Ge", "Ge", "Ge", "Ge", "Ge", "Ge", "Ge", "Ge", "Ge", "Ge", "Ge", "Zr", "Zr", "Zr", "Zr", "Zr", "Zr", "Ge", "Ge", "Ge", "Ge", "Ge", "Ge", "Ge", "Ge", "Ge", "Ge", "Ge", "Ge", "Zr", "Zr", "Zr", "Zr", "Zr", "Zr"], "cartesian_positions_angstrom": [[-5.063, 9.341, -19.666], [-2.162, 7.265, -19.632], [0.87, 5.106, -19.569], [0.737, 1.721, -18.996], [-5.241, 5.954, -18.999], [-2.26, 3.841, -18.997], [-1.725, 1.393, -18.557], [-7.747, 5.61, -18.519], [-4.765, 3.482, -18.491], [-0.469, 6.561, -17.812], [2.692, 4.335, -17.836], [-3.335, 8.691, -17.756], [-6.045, 7.965, -17.406], [-3.079, 5.82, -17.343], [-0.09, 3.712, -17.311], [3.97, 6.397, -16.586], [1.125, 8.597, -16.639], [-1.927, 10.862, -16.568], [1.305, 5.949, -15.459], [-1.436, 8.346, -15.028], [-4.863, 6.494, -15.109], [-1.97, 4.199, -15.105], [1.285, 2.271, -14.886], [-4.016, 11.102, -14.44], [2.285, 7.754, -12.402], [-2.155, 7.757, -12.31], [-4.587, 6.667, -12.256], [-4.429, 12.649, -12.224], [-6.858, 8.012, -12.195], [0.114, 6.616, -11.661], [-2.282, 3.075, -10.199], [-4.454, 4.934, -10.18], [-2.187, 9.564, -10.108], [-4.429, 11.244, -9.978], [-0.062, 4.809, -9.845], [2.247, 3.246, -9.907], [-4.446, 6.33, -7.868], [-2.243, 7.859, -7.839], [-8.949, 6.388, -7.801], [-6.683, 7.797, -7.781], [-0.013, 6.424, -7.741], [2.221, 7.86, -7.831], [-4.468, 4.912, -5.585], [-2.234, 9.564, -5.585], [-4.468, 11.288, -5.585], [2.234, 3.188, -5.585], [0.0, 4.912, -5.585], [-2.234, 3.188, -5.585], [-4.468, 6.376, -3.351], [-2.234, 7.841, -3.351], [-8.936, 6.376, -3.351], [-6.702, 7.841, -3.351], [0.0, 6.376, -3.351], [2.234, 7.841, -3.351], [-4.468, 4.912, -1.117], [-2.234, 9.564, -1.117], [-4.468, 11.288, -1.117], [2.234, 3.188, -1.117], [0.0, 4.912, -1.117], [-2.234, 3.188, -1.117], [-4.468, 6.376, 1.117], [-2.234, 7.841, 1.117], [-8.936, 6.376, 1.117], [-6.702, 7.841, 1.117], [0.0, 6.376, 1.117], [2.234, 7.841, 1.117], [-4.468, 4.912, 3.351], [-2.234, 9.564, 3.351], [-4.468, 11.288, 3.351], [2.234, 3.188, 3.351], [0.0, 4.912, 3.351], [-2.234, 3.188, 3.351], [-4.468, 6.376, 5.585], [-2.234, 7.841, 5.585], [-8.936, 6.376, 5.585], [-6.702, 7.841, 5.585], [0.0, 6.376, 5.585], [2.234, 7.841, 5.585], [-4.379, 4.806, 7.719], [-2.254, 9.679, 7.738], [-4.509, 11.326, 7.805], [2.226, 3.138, 7.867], [0.005, 4.853, 7.752], [-2.147, 3.015, 8.003], [-4.487, 6.76, 9.4], [0.074, 0.466, 9.62], [0.056, 6.331, 9.936], [-6.603, 7.98, 10.205], [-2.2, 7.896, 9.959], [2.237, 7.84, 10.383], [-0.3, 4.75, 12.051], [-2.02, 6.947, 12.604], [-2.098, 2.709, 13.36], [-4.513, 5.553, 13.563], [-7.738, 7.842, 13.686], [-3.694, 10.237, 13.994], [2.361, 6.136, 14.572], [-0.502, 8.2, 14.555], [-0.307, 5.398, 14.991], [-6.286, 9.709, 15.212], [-3.316, 7.587, 15.243], [-6.567, 6.069, 15.803], [-3.566, 3.895, 15.858], [-0.655, 1.812, 15.924], [1.112, 7.44, 16.387], [-1.794, 9.636, 16.331], [-4.834, 11.821, 16.387], [0.988, 4.168, 17.106], [-1.925, 6.262, 17.075], [-4.977, 8.385, 17.131], [-4.432, 5.914, 17.531], [-7.429, 8.046, 17.56], [-1.465, 3.812, 17.561], [2.904, 6.828, 18.278], [-0.094, 8.957, 18.241], [-3.058, 11.067, 18.21], [-5.777, 10.417, 18.804], [0.174, 6.149, 18.836], [-2.791, 8.276, 18.792], [-0.108, 2.553, 19.603], [-3.086, 4.67, 19.594], [-6.064, 6.782, 19.572], [-4.311, 12.503, 20.135], [1.65, 8.257, 20.158], [-1.324, 10.369, 20.132], [1.537, 4.892, 20.857], [-1.448, 7.024, 20.852], [-4.42, 9.144, 20.841], [-6.878, 8.822, 21.28], [-0.932, 4.578, 21.297], [-3.904, 6.696, 21.285], [3.425, 7.598, 22.016], [0.446, 9.716, 22.02], [-2.524, 11.829, 21.999], [-5.232, 11.175, 22.538], [0.717, 6.915, 22.549], [-2.267, 9.042, 22.535], [0.421, 3.308, 23.31], [-2.566, 5.429, 23.339], [-5.528, 7.566, 23.319]]}}], "notes_on_the_results": {"notes": ["in cells 1 and 3 the two interfaces together are rich in the semiconductor's anions, as the search could choose among a face's endings and add atoms; a real contact with fewer to draw on could have another barrier", "the search could add or remove atoms at the chemical potentials given, as if from a reservoir, and the interface energy includes what that gained; had the two crystals been their only source, with pure elements left over or the alloy's proportions shifted, the same cells would give 1.28 J/m², or less if those elements reacted in turn"]}, "run_times": ["structure search with the learned potential PET-MAD, 4 runs (88 to 174 atoms): 618 to 1,169 s each on 16 vCPUs (AMD EPYC).", "r²SCAN relaxation in our DFT code, 2 runs (140 to 150 atoms): 539 to 563 s each on 16 vCPUs (Intel Xeon).", "r²SCAN single point in our DFT code (150 atoms): 489 s on 60 vCPUs (Intel Xeon).", "r²SCAN relaxation in our DFT code (174 atoms): 208 s on 60 vCPUs (AMD EPYC).", "r²SCAN single point in our DFT code, 2 runs (140 to 174 atoms): 144 to 181 s each on 60 vCPUs (Intel Xeon)."]}